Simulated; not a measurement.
{"formula": "NaIBr3", "space_group": "P-1", "property": "spin–orbit splittings at the band edges", "method": {"name": "r²SCAN with spin–orbit coupling", "program": "dft", "known_error": "In our tests on 11 semiconductors with no atom heavier than tellurium, r²SCAN's split-off energies were typically 5% under the measured ones (in Carrier and Wei, arXiv:cond-mat/0403409), while its gaps are usually too narrow, and its spin splittings have had only one test against measurement (Sakano et al., arXiv:1205.3005)."}, "notes": ["The bands, and so the gap, were made self-consistent with spin–orbit coupling, with no atom moved.", "The crystal has an inversion, which with time reversal keeps every level twofold, so no band's spins are split.", "Coordinates of k are in the reciprocal axes of the conventional cell.", "The remaining notes are on the crystal's structure and ground state.", "The gap of a halide in r²SCAN+rVV10 is typically 25 to 35% too narrow, by our tests.", "With spin–orbit coupling a gap in r²SCAN+rVV10 is usually too narrow, so it needn't be nearer the real one than the gap without."], "caution": "The crystal's structure or ground state is in some doubt; see the notes after the results.", "structure": {"cell": {"a": 6.212, "b": 7.993, "c": 7.799, "alpha": 72.32, "beta": 72.22, "gamma": 63.91}, "sites": [["Na", "2i", 0.1955, 0.4232, 0.193], ["I", "2i", 0.229, 0.8902, 0.6809], ["Br", "2i", 0.0961, 0.2676, 0.5875], ["Br", "2i", 0.2928, 0.0376, 0.0946], ["Br", "2i", 0.3514, 0.5056, 0.7932]], "relaxed_in": "r²SCAN+rVV10", "starting_structure": "a calculated one from the Alexandria database"}, "values": {"r²SCAN_gap_without_the_coupling_eV": 1.91, "r²SCAN_gap_with_the_coupling_eV": 1.75, "valence_top_at": "Γ", "conduction_bottom_at": "near k = (0.19, 0.04, −0.25)", "valence_spin_splitting_meV": 0, "valence_spin_splitting_coefficient_α_eV_Å": 0, "conduction_spin_splitting_meV": 0, "conduction_spin_splitting_coefficient_α_eV_Å": 0}, "ground_state": {"method": "r²SCAN+rVV10", "program": "dft", "energy_above_hull_meV_per_atom": 36, "magnetic_order": "none"}, "notes_on_the_results": {"notes": ["Without the coupling, neither edge is a threefold level that lies clear of the other bands, so no split-off energy is given.", "The remaining notes are on the crystal's structure and ground state.", "The crystal's relaxation moved far from the starting structure."]}, "run_times": {"this_property": ["r²SCAN single point (10 atoms, 36 k-points): 14 s on 4 vCPUs (Intel Xeon).", "r²SCAN single point (10 atoms, 120 k-points): 12 s on 16 vCPUs (Intel Xeon).", "r²SCAN single point with band energies (10 atoms, 36 k-points, bands at 128 k-points): 11 s on 16 vCPUs (Intel Xeon).", "r²SCAN single point with band energies (10 atoms, 36 k-points, bands at 38 k-points): 27 s on 4 vCPUs (Intel Xeon).", "r²SCAN+SOC single point with band energies (10 atoms, 36 k-points, with a search for the band edges over many further k-points): 18 s on 16 vCPUs (Intel Xeon).", "Together these used 14 vCPU-minutes."]}}